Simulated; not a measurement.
{"formula": "Cu2Al2SeS3", "space_group": "C2", "property": "surface energy and band edges", "of": {"face": "(1 1 0)", "terminations": ["Cu, with S at 0.71 Å beneath it as cut", "S, with Al at 0.53 Å beneath it as cut"]}, "method": {"name": "r²SCAN on a slab, with HSE06 for the band edges that are marked so", "program": "dft", "known_error": "In our tests on ten faces, ionisation energies were on average 0.4 eV off in HSE06 and 0.8 in r²SCAN, and up to 1.1 and 1.7 too low (MgO), and seven faces' affinities 0.3 and 0.4 eV off on average, and up to 0.9 and 1.2; the surface energy is untested."}, "notes": ["The cut breaks 9.4 Cu–S (2.30 to 2.31 Å) and 3.1 Al–S (2.27 Å) bonds per nm², for the two new faces together.", "The slab's two sides differ, so its energy and stress are their means, and any pair of numbers is in the order of the terminations.", "The slab is bare and stoichiometric. A learned potential (PET-OMat) chose its cut and starting positions, from which r²SCAN relaxed it, with its middle held. A reconstruction may have been missed.", "The remaining notes are on the crystal's structure and ground state.", "r²SCAN puts Cu's and Ag's filled d levels too high, so such a compound's gap is typically 0.6 to 1.1 eV too narrow, and can close."], "caution": "Some of these results are doubtful; see the notes after them.", "structure": {"cell": {"a": 11.871, "b": 5.365, "c": 5.369, "beta": 116.57}, "sites": [["Cu", "4c", 0.1321, 0, 0.8676], ["Al", "4c", 0.1274, 0.5205, 0.3839], ["Se", "2a", 0, 0.2625, 0], ["S", "2b", 0, 0.7578, 0.5], ["S", "4c", 0.2501, 0.2652, 0.7413]], "relaxed_in": "r²SCAN", "starting_structure": "a calculated one from the Open Quantum Materials Database", "slab": {"atoms": 40, "thickness_A": 23.9, "surface_cell": {"a": 5.37, "b": 6.51, "gamma": 114.1}}}, "values": {"mean_surface_energy_J_per_m2": 0.61, "ionisation_energy_eV": [5.39, 5.47], "electron_affinity_eV": [3.37, 3.45], "ionisation_energy_hse06_eV": [6.05, 6.18], "electron_affinity_hse06_eV": [3.19, 3.33], "mean_tensile_surface_stress_averaged_over_directions_N_per_m": -0.4, "outer_atoms_move_out_from_slab_middle_A": [{"Cu": -0.92}, {"S": -0.01}]}, "ground_state": {"method": "r²SCAN", "program": "dft", "energy_above_hull_meV_per_atom": 5, "magnetic_order": "none"}, "notes_on_the_results": {"notes": ["Relaxing moves Cu atoms by up to 1.1 Å, so the values are of a face that has rearranged, and may no longer end as it was cut.", "Another cut of this face gives 0.57 J/m², as the mean of its two sides."]}, "run_times": {"this_property": ["The learned potential PET-OMat, first guess at the structure, which DFT may not use (8 atoms): 10 s on 4 vCPUs (Intel Xeon).", "The learned potential PET-OMat, screening and relaxations of candidate slabs, 3 runs (at most 128 atoms): from 56 s (1 face) to 3.5 min (15 faces) on 16 vCPUs, summing to 5.3 min.", "r²SCAN single point, 10 runs (16 k-points, cell with vacuum): from 18 s (24 atoms) to 29 s (40 atoms) on 16 vCPUs (AMD EPYC), summing to 4.3 min.", "r²SCAN single point, 9 runs: from 6 s (8 atoms, 96 k-points) to 68 s (24 atoms, 16 k-points, cell with vacuum) on 4 vCPUs, summing to 3.8 min.", "r²SCAN relaxation in a fixed cell (24 atoms, 9 k-points, cell with vacuum, 5 steps): 31 s on 4 vCPUs (AMD EPYC 9R45).", "r²SCAN relaxation in a fixed cell, 7 runs (9 k-points, cell with vacuum): from 18 s to 30 s (both of those: 24 atoms, 5 steps) on 16 vCPUs, summing to 2.8 min.", "r²SCAN single point with band energies, 4 runs (40 atoms, 16 k-points, bands at 29 k-points, cell with vacuum): 56 to 83 s each on 16 vCPUs (AMD EPYC), summing to 4.5 min.", "r²SCAN single point with band energies, 2 runs (8 atoms, bands at 1 k-point): 9 s (48 k-points) and 10 s (60 k-points) on 4 vCPUs (AMD EPYC).", "HSE06 single point with band energies (8 atoms, 60 k-points, bands at 2 k-points): 20 s on 16 vCPUs (AMD EPYC).", "HSE06 single point, 4 runs (24 atoms, 6 k-points, cell with vacuum): 3.2 to 4.4 min each on 16 vCPUs (AMD EPYC), summing to 16 min.", "Together these used 9.2 vCPU-hours.", "These runs were for 4 cuts of its faces together."]}}